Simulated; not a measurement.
{"material": "P6/mmm LaCu₂(10-10) on P6₃/m Nb₃S₄(10-10)", "family": "joints between two conductors", "design": {"substrate": "Nb3S4", "film": "LaCu2", "fit": 1}, "method": "One abrupt interface between two stoichiometric slabs in vacuum, at 0 K, with the film strained to the substrate. Indices are on the axes of each space group's standard setting. Each crystal was relaxed beforehand in r²SCAN+rVV10 in VASP. The learned potential PET-MAD ranked its faces and endings, and with D3 chose the arrangement, and but for magnetic metals and some other magnets set the film's thinning and inner displacements and each slab's far face, which DFT holds as they are. r²SCAN+rVV10 in our DFT code (PAW, 480 eV, dipole correction) relaxed up to 6 Å on each side of the interface, and the same atoms of each slab alone, for up to three pairs of endings. The values are those of the pair with the highest work of separation less the cost of its two cuts, which is the potential's less what the bare slabs gain in DFT.", "check_against_measurements": {"summary": "The works were compared with published values for 30 pairs. The 6 pairs of solid elements, whose values rest on estimated surface energies, were 0.27 J/m² off (root mean square), but the 24 of a metal on a carbide, nitride or boride, mostly measured as liquid drops and then raised by 28% (the median by which the solid metals' calculated surface energies exceed their liquids' measured surface tensions), were 1.3 J/m² too high on average, and their differences hardly beat predicting none (1.15 against 1.26 J/m²). The work functions of 41 faces, nearly all of elements, were 0.31 eV off, and 0.11 eV too low on average. Works between other compounds, and the distance, are unchecked. About a fifth of the library was added after this comparison: most of its magnets, ordered alloys and semimetals, every crystal of over 24 atoms, and those with Pr, Nd or a noble gas.", "properties": {"work of separation": {"bar": "missed, with an error in a change of 1.18 J/m², against a bar of 0.45 and 1.44 for predicting no change", "least_change_taken_as_resolved": "1.45 J/m²"}, "contact potential": {"bar": "missed, with an error in a change of 0.41 eV, against a bar of 0.30 and 0.82 for predicting no change", "least_change_taken_as_resolved": "0.45 eV"}}}, "warnings": ["Nothing tests how far the two crystals would react in time, or whether this interface could be grown. Other faces, endings or oxygen contents can give very different values."], "substrate": {"formula": "Nb3S4", "space_group": "P6_3/m", "lattice_lengths_A": [9.586, 9.586, 3.385], "face": "(10-10)", "cells_in_the_ending": 1, "outer_planes_before_relaxing": "S, S₂ at 0.4 Å, Nb at 0.7 Å, Nb₂ at 1.8 Å", "on_the_relaxed_bare_face": "each element's outermost atom lies at a depth of 0.0 Å for S and 0.9 Å for Nb", "bare_work_function_eV": 5.09}, "film": {"formula": "LaCu2", "space_group": "P6/mmm", "lattice_lengths_A": [4.283, 4.283, 3.848], "face": "(10-10)", "cells_in_the_ending": 1, "outer_planes_before_relaxing": "Cu, La at 1.2 Å, Cu at 2.5 Å", "on_the_relaxed_bare_face": "each element's outermost atom lies at a depth of 0.0 Å for Cu and 1.2 Å for La", "note": "The lattice lengths are the unstrained crystal's, and the bare levels the strained film's.", "bare_work_function_eV": 4.04}, "fit": "8 cells of LaCu₂(10-10) on 4 of Nb₃S₄(10-10), with [1-21-9] along [1-216], in 129.8 Å² and 208 atoms; the film is strained by +3.3% and −4.7% in the plane and +0.5% along its normal", "values": {"work_of_separation_J_per_m2": 1.97, "shortest_distance_across_A": 2.23, "contact_potential_eV": -1.04}, "standard_errors": {"work_of_separation_J_per_m2": 0.06, "contact_potential_eV": 0.77, "shortest_distance_across_A": 0.01}, "definitions": {"work_of_separation_J_per_m2": "The energy to part the interface into two relaxed slabs, with the film still strained.", "shortest_distance_across_A": "The shortest distance between an atom of the substrate and one of the film.", "contact_potential_eV": "The film's work function less the substrate's, on the bare faces that join.", "standard_errors": "Rough allowances for tied endings, a field in a slab, charge in r²SCAN's bands or a semimetal's gap on the k-mesh. They aren't statistical, and leave out the method's own error."}, "search": ["the learned potential PET-MAD, with D3's dispersion, relaxed 48 placings of 6 pairs of endings, and has a work of separation of 2.08 J/m² for this one", "Nb₃S₄ ends, before relaxing and in one cell of its face, in S, S₂ at 0.4 Å, Nb at 0.7 Å, Nb₂ at 1.8 Å", "LaCu₂ ends, before relaxing and in one cell of its face, in Cu, La at 1.2 Å, Cu at 2.5 Å"], "other_endings": ["in the same DFT with Nb₃S₄ ending in Nb, S at 0.5 Å, S at 1.4 Å, Nb at 1.9 Å and LaCu₂ ending in Cu, Cu at 1.2 Å, La at 2.5 Å, which ranks 0.20 J/m² behind: contact potential +0.50 eV and work of separation 1.86 J/m², with a bare work function of 3.64 eV for Nb₃S₄, a bare work function of 4.14 eV for LaCu₂ and Cu–S nearest across (its joined cell's furthest atom, of Cu, moved 3.03 Å; less sure, for a rearranged joined cell and a rearranged bare slab)", "in the same DFT with Nb₃S₄ ending in Nb, S at 0.5 Å, S at 1.4 Å, Nb at 1.9 Å, which ranks 0.23 J/m² behind: contact potential +0.41 eV and work of separation 1.75 J/m², with a bare work function of 3.64 eV for Nb₃S₄ and Cu–S nearest across (its joined cell's furthest atom, of Cu, moved 2.21 Å; less sure, for a rearranged joined cell)", "another pair of endings ties with the first, in this ranking or in the potential's alone, so its values could have come first"], "bonding": "shortest distance across 2.23 Å (Cu–S, the film's atom first); contacts within 1.17 times their covalent radii and 0.7 Å of both atoms' shortest: Cu–S 11.6 per nm² at 2.23–2.66 Å, Cu–Nb 3.1 per nm² at 2.69–2.77 Å, La–S 4.6 per nm² at 2.86–3.34 Å, La–Nb 0.8 per nm² at 3.61 Å", "structure": {"cell_A": [[6.77, 9.586, 0.0], [-6.77, 9.586, 0.0], [0.0, 0.0, 43.2]], "symbols": "Nb S S Nb S S S Nb Nb Nb Nb S S S Nb S S Nb S S S Nb Nb Nb Nb S S S Nb S S Nb S S S Nb Nb Nb Nb S S S Nb S S Nb S S S Nb Nb Nb Nb S S S Nb S S Nb S S S Nb Nb Nb Nb S S S Nb S S Nb S S S Nb Nb Nb Nb S S S Nb S S Nb S S S Nb Nb Nb Nb S S S Nb S S Nb S S S Nb Nb Nb Nb S S S Cu La Cu Cu La Cu Cu La Cu Cu La Cu Cu La Cu Cu La Cu Cu La Cu Cu La Cu Cu La Cu Cu La Cu Cu La Cu Cu La Cu Cu La Cu Cu La Cu Cu La Cu Cu La Cu Cu La Cu Cu La Cu Cu La Cu Cu La Cu Cu La Cu Cu La Cu Cu La Cu Cu La Cu Cu La Cu Cu La Cu Cu La Cu Cu La Cu Cu La Cu Cu La Cu Cu La Cu Cu La Cu", "substrate_atoms": 112, "positions_from_the_learned_potential_A": [[-2.54, 14.99, 6.76], [-2.53, 12.66, 6.98], [-0.85, 16.22, 8.04], [-0.84, 13.72, 8.46], [-0.84, 11.55, 9.92], [-2.54, 14.4, 10.32], [4.23, 8.52, 10.43], [-0.85, 16.34, 10.66], [-2.54, 10.86, 11.57], [-0.85, 13.13, 11.83], [4.23, 7.66, 12.76], [-0.85, 15.48, 12.99], [5.92, 9.59, 13.09], [-2.54, 12.45, 13.47], [-2.54, 10.27, 14.92], [4.23, 7.82, 15.38], [-0.85, 11.35, 16.33], [5.92, 8.91, 16.79], [-0.84, 16.31, 18.24], [-2.54, 9.62, 18.62], [-2.52, 13.32, 18.66], [-0.84, 11.53, 18.97], [-2.52, 15.61, 19.88], [5.9, 8.39, 20.06], [-2.57, 12.57, 21.0], [-0.86, 10.79, 21.47], [-0.78, 14.37, 21.57], [4.19, 7.63, 21.71], [0.85, 5.41, 6.76], [0.85, 3.07, 6.98], [2.54, 6.63, 8.04], [2.54, 4.14, 8.46], [-4.23, 11.55, 9.92], [0.85, 4.81, 10.32], [0.85, 8.52, 10.43], [2.54, 6.75, 10.66], [0.85, 1.28, 11.57], [-4.23, 13.13, 11.83], [0.85, 7.66, 12.76], [2.54, 5.89, 12.99], [2.54, 9.59, 13.09], [0.85, 2.86, 13.47], [-5.92, 10.27, 14.92], [0.85, 7.82, 15.38], [-4.23, 11.35, 16.33], [2.54, 8.91, 16.79], [2.54, 6.71, 18.24], [-5.93, 9.62, 18.61], [0.83, 3.76, 18.67], [-4.23, 11.56, 18.91], [0.85, 6.08, 19.93], [2.54, 8.38, 20.07], [0.85, 2.95, 20.97], [-4.28, 10.75, 21.25], [2.51, 4.82, 21.55], [0.85, 7.79, 21.78], [0.85, 14.99, 6.76], [0.85, 12.66, 6.98], [-4.23, 6.63, 8.04], [2.54, 13.72, 8.46], [2.54, 11.55, 9.92], [0.85, 14.4, 10.32], [-5.92, 8.52, 10.43], [-4.23, 6.75, 10.66], [0.85, 10.86, 11.57], [2.54, 13.13, 11.83], [0.85, 17.25, 12.76], [2.54, 15.48, 12.99], [-4.23, 9.59, 13.09], [0.85, 12.45, 13.47], [0.85, 10.27, 14.92], [0.85, 17.41, 15.38], [2.54, 11.35, 16.33], [-4.23, 8.91, 16.79], [-4.26, 6.73, 18.25], [0.85, 9.63, 18.6], [0.84, 13.35, 18.65], [2.53, 11.55, 18.91], [0.82, 15.67, 19.95], [-4.24, 8.4, 20.07], [0.87, 12.53, 20.96], [2.59, 10.72, 21.28], [2.53, 14.45, 21.49], [0.83, 17.41, 21.79], [-2.54, 5.41, 6.76], [4.24, 12.66, 6.98], [-0.85, 6.63, 8.04], [-0.84, 4.14, 8.46], [-0.84, 1.96, 9.92], [-2.54, 4.81, 10.32], [-2.54, 8.52, 10.43], [-0.85, 6.75, 10.66], [4.23, 10.86, 11.57], [-0.85, 3.54, 11.83], [-2.54, 7.66, 12.76], [-0.85, 5.89, 12.99], [-0.85, 9.59, 13.09], [4.23, 12.45, 13.47], [4.23, 10.27, 14.92], [-2.54, 7.82, 15.38], [-0.85, 1.76, 16.33], [-0.85, 8.91, 16.79], [-0.84, 6.75, 18.26], [4.23, 9.62, 18.6], [-2.54, 3.74, 18.66], [-0.85, 1.95, 18.95], [-2.55, 6.06, 19.88], [-0.82, 8.42, 20.1], [4.2, 12.58, 20.98], [5.88, 10.8, 21.42], [-0.87, 4.84, 21.43], [-2.48, 7.65, 21.72], [0.71, 17.9, 36.44], [2.41, 15.51, 35.31], [-1.82, 7.13, 34.05], [-3.93, 7.72, 32.88], [-2.24, 5.33, 31.62], [-3.93, 7.73, 30.37], [0.72, 17.91, 29.15], [2.41, 15.56, 27.88], [-1.82, 7.12, 26.59], [-3.88, 8.0, 25.44], [-2.52, 5.51, 23.95], [-4.02, 8.42, 23.11], [1.56, 2.33, 36.44], [-3.52, 9.51, 35.31], [-0.97, 10.72, 34.05], [-3.09, 11.32, 32.88], [-1.4, 8.92, 31.62], [-3.09, 11.32, 30.37], [1.56, 2.33, 29.15], [-3.49, 9.48, 27.98], [-0.95, 10.63, 26.65], [-3.12, 10.96, 25.49], [-1.05, 8.81, 24.02], [-3.07, 10.9, 23.12], [4.1, 13.11, 36.44], [5.79, 10.71, 35.31], [1.56, 2.33, 34.05], [-0.55, 2.93, 32.88], [-5.63, 10.12, 31.62], [-0.55, 2.93, 30.37], [4.1, 13.11, 29.15], [5.78, 10.7, 27.91], [-5.21, 11.78, 26.71], [-0.52, 3.12, 25.57], [-5.85, 10.42, 24.08], [-0.52, 3.46, 23.24], [2.41, 5.92, 36.44], [-2.67, 13.11, 35.31], [-0.13, 14.32, 34.05], [-2.24, 14.91, 32.88], [-0.55, 12.52, 31.62], [-2.24, 14.92, 30.37], [2.41, 5.92, 29.15], [-2.66, 13.08, 27.92], [-0.18, 14.34, 26.69], [-2.23, 15.15, 25.41], [-0.81, 12.6, 24.26], [-2.42, 15.09, 22.95], [-1.83, 7.12, 36.44], [-0.13, 4.72, 35.31], [2.41, 5.93, 34.05], [0.3, 6.53, 32.88], [1.99, 4.13, 31.62], [0.3, 6.53, 30.37], [-1.82, 7.12, 29.15], [-0.14, 4.75, 27.96], [2.41, 5.97, 26.68], [0.24, 6.28, 25.4], [2.25, 3.97, 24.42], [0.4, 5.91, 23.02], [3.25, 9.52, 36.44], [4.94, 7.12, 35.31], [0.72, 17.91, 34.05], [5.37, 8.92, 32.88], [0.3, 16.11, 31.62], [5.37, 8.92, 30.37], [3.26, 9.52, 29.15], [4.96, 7.14, 27.92], [0.74, 18.0, 26.62], [5.38, 8.77, 25.38], [0.37, 16.01, 24.23], [5.59, 8.87, 22.94], [-0.98, 10.71, 36.44], [0.71, 8.32, 35.31], [3.26, 9.52, 34.05], [1.14, 10.12, 32.88], [2.84, 7.72, 31.62], [1.14, 10.12, 30.37], [-0.97, 10.72, 29.15], [0.71, 8.3, 27.86], [3.28, 9.48, 26.66], [1.2, 10.24, 25.43], [2.7, 7.78, 24.2], [1.22, 10.8, 23.11], [-0.13, 14.31, 36.44], [1.56, 11.91, 35.31], [4.1, 13.12, 34.05], [1.99, 13.72, 32.88], [3.68, 11.32, 31.62], [1.99, 13.72, 30.37], [-0.13, 14.31, 29.15], [1.57, 11.9, 27.93], [4.1, 13.21, 26.65], [1.94, 13.66, 25.57], [3.92, 11.2, 24.26], [1.99, 13.18, 23.29]], "relaxed_positions_A": [[-2.54, 14.99, 6.76], [-2.53, 12.66, 6.98], [-0.85, 16.22, 8.04], [-0.84, 13.72, 8.46], [-0.84, 11.55, 9.92], [-2.54, 14.4, 10.32], [4.23, 8.52, 10.43], [-0.85, 16.34, 10.66], [-2.54, 10.86, 11.57], [-0.85, 13.13, 11.83], [4.23, 7.66, 12.76], [-0.85, 15.48, 12.99], [5.92, 9.59, 13.09], [-2.54, 12.45, 13.47], [-2.54, 10.27, 14.92], [4.23, 7.82, 15.38], [-0.85, 11.35, 16.33], [5.92, 8.91, 16.79], [-0.83, 16.29, 18.26], [-2.54, 9.6, 18.61], [-2.52, 13.32, 18.7], [-0.84, 11.54, 18.97], [-2.52, 15.6, 19.89], [5.89, 8.35, 20.07], [-2.64, 12.53, 21.02], [-0.85, 10.81, 21.45], [-0.78, 14.31, 21.56], [4.21, 7.59, 21.75], [0.85, 5.41, 6.76], [0.85, 3.07, 6.98], [2.54, 6.63, 8.04], [2.54, 4.14, 8.46], [-4.23, 11.55, 9.92], [0.85, 4.81, 10.32], [0.85, 8.52, 10.43], [2.54, 6.75, 10.66], [0.85, 1.28, 11.57], [-4.23, 13.13, 11.83], [0.85, 7.66, 12.76], [2.54, 5.89, 12.99], [2.54, 9.59, 13.09], [0.85, 2.86, 13.47], [-5.92, 10.27, 14.92], [0.85, 7.82, 15.38], [-4.23, 11.35, 16.33], [2.54, 8.91, 16.79], [2.54, 6.69, 18.25], [-5.92, 9.59, 18.62], [0.84, 3.74, 18.69], [-4.22, 11.55, 18.91], [0.84, 6.08, 19.92], [2.58, 8.33, 20.09], [0.94, 2.91, 20.98], [-4.26, 10.67, 21.27], [2.49, 4.82, 21.58], [0.84, 7.82, 21.78], [0.85, 14.99, 6.76], [0.85, 12.66, 6.98], [-4.23, 6.63, 8.04], [2.54, 13.72, 8.46], [2.54, 11.55, 9.92], [0.85, 14.4, 10.32], [-5.92, 8.52, 10.43], [-4.23, 6.75, 10.66], [0.85, 10.86, 11.57], [2.54, 13.13, 11.83], [0.85, 17.25, 12.76], [2.54, 15.48, 12.99], [-4.23, 9.59, 13.09], [0.85, 12.45, 13.47], [0.85, 10.27, 14.92], [0.85, 17.41, 15.38], [2.54, 11.35, 16.33], [-4.23, 8.91, 16.79], [-4.25, 6.71, 18.25], [0.85, 9.6, 18.62], [0.84, 13.33, 18.69], [2.54, 11.54, 18.92], [0.84, 15.66, 19.95], [-4.19, 8.34, 20.09], [0.98, 12.5, 20.99], [2.62, 10.66, 21.33], [2.53, 14.46, 21.51], [0.85, 17.38, 21.79], [-2.54, 5.41, 6.76], [4.24, 12.66, 6.98], [-0.85, 6.63, 8.04], [-0.84, 4.14, 8.46], [-0.84, 1.96, 9.92], [-2.54, 4.81, 10.32], [-2.54, 8.52, 10.43], [-0.85, 6.75, 10.66], [4.23, 10.86, 11.57], [-0.85, 3.54, 11.83], [-2.54, 7.66, 12.76], [-0.85, 5.89, 12.99], [-0.85, 9.59, 13.09], [4.23, 12.45, 13.47], [4.23, 10.27, 14.92], [-2.54, 7.82, 15.38], [-0.85, 1.76, 16.33], [-0.85, 8.91, 16.79], [-0.84, 6.73, 18.25], [4.23, 9.59, 18.6], [-2.54, 3.72, 18.69], [-0.85, 1.95, 18.95], [-2.53, 6.04, 19.88], [-0.86, 8.37, 20.08], [4.13, 12.56, 21.01], [5.89, 10.83, 21.43], [-0.85, 4.79, 21.43], [-2.47, 7.59, 21.76], [0.71, 17.92, 36.53], [2.41, 15.53, 35.41], [-1.82, 7.14, 34.15], [-3.93, 7.74, 32.98], [-2.24, 5.35, 31.72], [-3.93, 7.74, 30.47], [0.72, 17.93, 29.24], [2.41, 15.58, 27.95], [-1.82, 7.17, 26.66], [-3.88, 8.04, 25.48], [-2.48, 5.5, 24.04], [-4.02, 8.41, 23.14], [1.56, 2.35, 36.53], [-3.52, 9.53, 35.41], [-0.97, 10.74, 34.15], [-3.09, 11.34, 32.98], [-1.4, 8.94, 31.72], [-3.09, 11.34, 30.47], [1.57, 2.35, 29.24], [-3.48, 9.52, 28.09], [-0.98, 10.63, 26.71], [-3.16, 10.98, 25.56], [-1.07, 8.82, 24.04], [-3.11, 10.91, 23.2], [4.1, 13.13, 36.53], [5.79, 10.73, 35.41], [1.56, 2.35, 34.15], [-0.55, 2.95, 32.98], [-5.63, 10.14, 31.72], [-0.55, 2.95, 30.47], [4.1, 13.13, 29.24], [5.77, 10.73, 28.01], [-5.23, 11.79, 26.78], [-0.55, 3.11, 25.61], [-5.89, 10.37, 24.15], [-0.57, 3.37, 23.24], [2.41, 5.94, 36.53], [-2.67, 13.13, 35.41], [-0.13, 14.33, 34.15], [-2.24, 14.93, 32.98], [-0.55, 12.54, 31.72], [-2.24, 14.93, 30.47], [2.41, 5.94, 29.24], [-2.67, 13.12, 28.0], [-0.19, 14.38, 26.76], [-2.24, 15.14, 25.46], [-0.8, 12.59, 24.29], [-2.38, 15.05, 23.0], [-1.83, 7.14, 36.53], [-0.13, 4.74, 35.41], [2.41, 5.95, 34.15], [0.3, 6.55, 32.98], [1.99, 4.15, 31.72], [0.3, 6.55, 30.47], [-1.82, 7.14, 29.24], [-0.13, 4.76, 28.05], [2.4, 6.0, 26.75], [0.24, 6.35, 25.44], [2.19, 4.03, 24.47], [0.36, 5.94, 23.04], [3.25, 9.54, 36.53], [4.95, 7.14, 35.41], [0.72, 17.93, 34.15], [5.37, 8.94, 32.98], [0.3, 16.13, 31.72], [5.37, 8.94, 30.47], [3.26, 9.54, 29.24], [4.94, 7.16, 28.0], [0.73, 18.01, 26.7], [5.37, 8.78, 25.42], [0.35, 16.04, 24.27], [5.52, 8.94, 22.96], [-0.98, 10.73, 36.53], [0.71, 8.34, 35.41], [3.26, 9.54, 34.15], [1.14, 10.14, 32.98], [2.84, 7.74, 31.72], [1.14, 10.14, 30.47], [-0.97, 10.74, 29.24], [0.72, 8.33, 27.92], [3.26, 9.49, 26.73], [1.16, 10.23, 25.49], [2.67, 7.8, 24.17], [1.2, 10.78, 23.15], [-0.13, 14.33, 36.53], [1.56, 11.93, 35.41], [4.1, 13.14, 34.15], [1.99, 13.74, 32.98], [3.68, 11.34, 31.72], [1.99, 13.74, 30.47], [-0.13, 14.33, 29.24], [1.54, 11.92, 28.04], [4.09, 13.2, 26.74], [1.93, 13.66, 25.66], [3.85, 11.22, 24.35], [1.99, 13.25, 23.36]], "largest_force_eV_per_A": 0.042}, "run_times": ["structure search with the learned potential PET-MAD and D3 (208 atoms): 442 s on 16 vCPUs (AMD EPYC).", "r²SCAN+rVV10 relaxation of a slab in our DFT code, 7 runs (96 to 208 atoms): 160 to 1,360 s each on 16 vCPUs (AMD EPYC, Intel Xeon).", "r²SCAN+rVV10 single point of a slab in our DFT code, 3 runs (208 atoms): 429 to 668 s each on 60 vCPUs (Intel Xeon).", "r²SCAN+rVV10 single point of a slab in our DFT code, 4 runs (96 to 112 atoms): 111 to 383 s each on 16 vCPUs (AMD EPYC, Intel Xeon)."]}